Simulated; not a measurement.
{"formula": "Ru", "space_group": "P6_3/mmc", "property": "sound speeds, the Debye temperature, and rough estimates of the thermal conductivity", "method": {"name": "Christoffel's equation for sound, starting from the crystal as relaxed in PBEsol", "program": "dft", "run_in": "PBEsol", "by_quantity": ["Debye temperature, longitudinal speed of sound, transverse speed of sound: PBEsol, from the elastic constants"], "in_general": "The elastic constants, from strained cells in the ground state's own method, give the speeds and the Debye temperature. Cahill's model gives the conductivity of a glass, and Slack's formula a rough one for the crystal, with no scattering calculated and the anharmonicity guessed from Poisson's ratio. In our test on 51 measured crystals, with r²SCAN's elastic constants, Slack's was typically off by a factor of 2.6, either way. The ground state's own program gives the stresses. Our own scripts fit the elastic constants to them, and apply the published formulas."}, "structure": {"cell": {"a": 2.691, "c": 4.248}, "sites": [["Ru", "2c", "1/3", "2/3", 0.25]], "relaxed_in": "PBEsol", "starting_structure": "a measured one from the Crystallography Open Database"}, "values": {"longitudinal_sound_speed_of_a_polycrystal_in_km/s": 7.11, "shear_sound_speed_of_a_polycrystal_in_km/s": 4.14, "Debye_mean_of_the_sound_speeds_in_km/s": 4.59, "highest_sound_speed_in_any_direction_in_km/s": 7.5, "lowest_sound_speed_in_any_direction_in_km/s": 4.04, "acoustic_impedance_of_a_polycrystal_in_MRayl": 89.6, "Debye_temperature_from_the_elastic_constants_in_K": 577, "least_lattice_thermal_conductivity_at_300_K_by_Cahill's_model_in_W/(m_K)": 1.23, "lattice_thermal_conductivity_at_300_K_by_Slack's_formula_in_W/(m_K)": null}, "notes_on_the_results": {"notes": ["Sound, from the elastic constants by the DFT code's PBEsol: in a polycrystal 7.11 km/s lengthwise and 4.14 in shear, from a bulk modulus of 349 GPa, a shear modulus of 216 GPa and a density of 12.60 g/cm³. Its acoustic impedance is 89.6 MRayl.", "The three waves' speeds in km/s are 7.07, 4.10 and 4.04 along a; 7.50, 4.04 and 4.04 along c. Over all directions they range from 4.04 to 7.50.", "Debye temperature: 577 K, from a mean speed of 4.59 km/s, which is over the single crystal's directions and weights the slowest waves most.", "Cahill's model gives 1.23 W/(m K) at 300 K for the conductivity that its lattice would have as a glass, which is roughly the least that it could have.", "In PBEsol it is a metal, whose electrons carry and scatter heat, so Slack's estimate is left out."]}, "run_times": {"this_calculation": ["PBEsol relaxation in a fixed cell for the elastic constants, 2 runs (2 atoms, 17,100 k-points, 1 step): 3 to 4 s each on 4 vCPUs (AMD EPYC).", "PBEsol relaxation in a fixed cell for the elastic constants, 2 runs (2 atoms, 17,100 k-points, 3 steps): 12 to 14 s each on 16 vCPUs (AMD EPYC).", "Together these used 7.4 vCPU-minutes."]}}